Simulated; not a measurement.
{"formula": "NbC", "space_group": "Fm-3m", "property": "sound speeds, the Debye temperature, and rough estimates of the thermal conductivity", "method": {"name": "Christoffel's equation for sound, starting from the crystal as relaxed in vdW-DF-cx", "program": "VASP 6.6.1", "run_in": "vdW-DF-cx", "by_quantity": ["Debye temperature, longitudinal speed of sound, transverse speed of sound: vdW-DF-cx, from the elastic constants"], "in_general": "The elastic constants, from strained cells in the ground state's own method, give the speeds and the Debye temperature. Cahill's model gives the conductivity of a glass, and Slack's formula a rough one for the crystal, with no scattering calculated and the anharmonicity guessed from Poisson's ratio. In our test on 51 measured crystals, with r²SCAN's elastic constants, Slack's was typically off by a factor of 2.6, either way. The ground state's own program gives the stresses. Our own scripts fit the elastic constants to them, and apply the published formulas."}, "structure": {"cell": {"a": 4.461}, "sites": [["Nb", "4a", 0, 0, 0], ["C", "4b", 0.5, 0.5, 0.5]], "relaxed_in": "vdW-DF-cx", "starting_structure": "a measured one from the Crystallography Open Database"}, "values": {"longitudinal_sound_speed_of_a_polycrystal_in_km/s": 8.76, "shear_sound_speed_of_a_polycrystal_in_km/s": 5.22, "Debye_mean_of_the_sound_speeds_in_km/s": 5.74, "highest_sound_speed_in_any_direction_in_km/s": 9.51, "lowest_sound_speed_in_any_direction_in_km/s": 4.69, "acoustic_impedance_of_a_polycrystal_in_MRayl": 68.7, "Debye_temperature_from_the_elastic_constants_in_K": 766, "least_lattice_thermal_conductivity_at_300_K_by_Cahill's_model_in_W/(m_K)": 1.52, "lattice_thermal_conductivity_at_300_K_by_Slack's_formula_in_W/(m_K)": null}, "notes_on_the_results": {"notes": ["Sound, from the elastic constants by VASP's vdW-DF-cx: in a polycrystal 8.76 km/s lengthwise and 5.22 in shear, from a bulk modulus of 316 GPa, a shear modulus of 214 GPa and a density of 7.85 g/cm³. Its acoustic impedance is 68.7 MRayl.", "The three waves' speeds in km/s are 9.51, 4.69 and 4.69 along a. Over all directions they range from 4.69 to 9.51.", "Debye temperature: 766 K, from a mean speed of 5.74 km/s, which is over the single crystal's directions and weights the slowest waves most.", "Cahill's model gives 1.52 W/(m K) at 300 K for the conductivity that its lattice would have as a glass, which is roughly the least that it could have.", "In vdW-DF-cx it is a metal, whose electrons carry and scatter heat, so Slack's estimate is left out."]}, "run_times": {"this_calculation": ["The learned potential PET-OMat, finite-difference Hessian to precondition DFT's relaxation, 2 runs (2 atoms): 1 s each on 4 vCPUs (AMD EPYC).", "VASP, vdW-DF-cx relaxation in a fixed cell for the elastic constants, 2 runs (2 atoms, 26×26×26 k-mesh, 1 step): 97 s to 1.7 min each on 16 vCPUs (AMD EPYC).", "Together these used 53 vCPU-minutes."]}}